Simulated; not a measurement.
{"formula": "Y2RhIr", "space_group": "P4/mmm", "property": "optical response and colour of a metal", "method": {"name": "r²SCAN", "program": "dft", "known_error": "In our tests on 21 metals, its reflectance near 633 nm missed the measured one by 4 percentage points in the median, but by 19 to 28 in copper, TiN and AuAl₂, and in an earlier test by 38 in VN."}, "notes": ["The spectrum is that of independent particles, without local fields or spin–orbit coupling. The free electrons' damping isn't calculated, but taken as 0.1 eV. The transitions between bands are smeared by 0.1 eV, and their lifetimes, which would smooth peaks and dips, are left out.", "A reflectance is a flat surface's at normal incidence, and the colour is that of its mirror reflection in daylight. They and ε are means over polarisations. The film is free-standing and has that mean ε, and the sunlight is AM1.5G. The sphere is far smaller than the wavelength, and a value for a range is a mean over photon energy. The dip is the lowest clear local minimum from 390 to 750 nm, and its place is only rough.", "These are the figures of the magnetic order that is given, and can change much with that order. The plasma energy and colour can be far off if the moments are false.", "The lowest plasmon is taken as the first energy at which ε₁ rises through zero with an ε₂ under 2, or under 5 if that zero is sharp. The strongest peak of energy loss can lie far higher. Over 8 eV ε₁ often grazes zero, so the plasmon can be many eV wide, and another zero could have counted. Its energy hasn't been tested against measurement."], "caution": "The crystal's structure or ground state is in some doubt; see the notes after the results.", "structure": {"cell": {"a": 3.419, "c": 6.825}, "sites": [["Y", "2g", 0, 0, 0.2512], ["Rh", "1c", 0.5, 0.5, 0], ["Ir", "1d", 0.5, 0.5, 0.5]], "relaxed_in": "r²SCAN", "starting_structure": "a calculated one from the Open Quantum Materials Database"}, "values": {"unscreened_plasma_energy_of_free_electrons_eV": 3.72, "least_unscreened_plasma_energy_over_polarisations_eV": 3.63, "polarisation_of_plasmon_and_onset": "none, as they are those of the mean ε", "lowest_plasmon_eV": 10.77, "interband_onset_eV": null, "reflectance_percent": {"450 nm": 31, "550 nm": 52, "633 nm": 63, "650 nm": 64}, "permittivity_at_633_nm": {"ε1": -7.7, "ε2": 9.9}, "dip_in_reflectance": {"wavelength_nm": 480, "reflectance_percent": 30}, "interband_ε2": {"0.5 eV": 115, "0.75 eV": 70, "1 eV": 42, "1.25 eV": 26, "1.5 eV": 18, "2 eV": 9.4, "3 eV": 8.2, "5 eV": 11}, "plasmonic_quality_−ε1/ε2_at_633_nm": 0.77, "colour_CIELAB": {"L*": 77, "a*": 5, "b*": 24, "C*": 24}, "sunlight_absorbed_by_an_opaque_piece_percent": 37, "daylight_through_a_10_nm_film_percent": 47, "width_of_hyperbolic_range_eV": 0.0, "absorption_of_a_small_sphere_in_water_um2_per_um3": {"400 to 700 nm": 25, "700 to 1350 nm": 4.6}, "mean_interband_ε2_from_800_to_2500_nm": 49}, "ground_state": {"method": "r²SCAN", "program": "dft", "energy_above_hull_meV_per_atom": 16, "magnetic_order": "ferromagnetic"}, "notes_on_the_results": {"notes": ["The free electrons' plasma energy is 3.72 eV (3.6 across c and 3.9 along c). The mean ε₁ first rises through zero at 2.49 eV, but with an ε₂ of 5.7 that is too damped to count as a plasmon. The lowest zero that is sharp, or has little loss, is the plasmon at 10.77 eV.", "Up to 8 eV, the mean ε₂ of the transitions between bands has a local peak of 14 at 4.4 eV. It is already over 1 at 0.3 eV, the lowest energy that is looked at, so no onset is given. A clear window, in which it stays under 1 just above the plasmon, is looked for only where the plasmon lies under 5 eV.", "Between 0.5 and 5 eV, a small sphere of it in water absorbs with its most prominent peak at 2.39 eV, where its cross-section for each volume is 40 μm² per μm³ and ε is −2.1 + 6.1i for the polarisation that absorbs most. By 5 eV that cross-section has risen further, to 48. The sphere's plasmon needs ε₁ near −3.5 and a small ε₂.", "The remaining notes are on the crystal's structure and ground state.", "The crystal lies 16 meV per atom above another structure of this formula, one from the Materials Project in space group Fm-3m.", "DFT often gives a metal weak moments that the real one lacks, so this one's may not be real."]}, "run_times": {"this_property": ["r²SCAN single point with independent-particle optics (4 atoms, 2,744 k-points, 74 bands, k·p interpolation between the k-points, spin-polarised): 2.3 min on 4 vCPUs (Intel Xeon)."]}}